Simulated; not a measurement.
{"formula": "RaSr2Te3", "space_group": "P-3m1", "property": "refractive index and optical absorption", "method": {"name": "r²SCAN+rVV10 by independent particles, moved to HSE06's gap, without excitons, local fields, phonons or spin–orbit coupling", "program": "dft", "known_error": "In our tests on 54 crystals with direct gaps over 1.2 eV, it missed the refractive index measured below the gap by 3% on average, while Abbe numbers were about a quarter too high, and absorption near the edge was often only half the measured."}, "notes": ["The onsets share the error of HSE06's gap. In our tests on 150 semiconductors to which it gave 1 to 4 eV, HSE06 missed the measured gap by 0.3 eV on average, and was up to about 1 eV too narrow in ionic ones.", "The remaining notes are on the crystal's structure and ground state.", "Nearly all the compounds of Ra from which the hull is built are copies of like elements' compounds, so a missing competing phase is likelier than usual.", "The gap in r²SCAN+rVV10 is typically 20 to 30% too narrow, by our tests.", "With spin–orbit coupling a gap in r²SCAN+rVV10 is usually too narrow, so it needn't be nearer the real one than the gap without."], "caution": "Some of these results are doubtful; see the notes after them.", "structure": {"cell": {"a": 4.835, "c": 11.899}, "sites": [["Ra", "1a", 0, 0, 0], ["Sr", "2d", "1/3", "2/3", 0.342], ["Te", "1b", 0, 0, 0.5], ["Te", "2d", "1/3", "2/3", 0.8152]], "relaxed_in": "r²SCAN+rVV10", "starting_structure": "a guess, made by putting other elements into another crystal's structure, with its cell estimated from like compounds, by learned potentials and a fit to DFT's volumes"}, "values": {"refractive_index_at_long_wavelengths": 2.32, "electronic_permittivity": 5.37, "refractive_index_at_589_nm": 2.49, "refractive_index_at_589_nm_by_polarisation": {"across c": 2.48, "along c": 2.51}, "birefringence_at_long_wavelengths": 0.012, "birefringence_at_589_nm": 0.021, "abbe_number": null, "onset_of_direct_absorption_at_1_per_μm_eV": 3.01, "onset_above_band_gap_eV": 0.61, "onset_of_direct_absorption_at_10_per_μm_eV": 3.17, "direct_absorption_at_589_nm_per_μm": 0, "efficiency_of_an_ideal_solar_cell_0.5_μm_thick_by_direct_absorption_percent": 3.4}, "ground_state": {"method": "r²SCAN+rVV10", "program": "dft", "energy_above_hull_meV_per_atom": 15, "magnetic_order": "none"}, "notes_on_the_results": {"notes": ["Every transition is moved up by 0.42 eV, which makes the least direct gap 3.01 eV, as in HSE06. The band gap in HSE06 is 2.40 eV, and without phonons nothing is absorbed between the two.", "The transition across r²SCAN+rVV10's least direct gap, at M, is allowed: its Kane energy 2|p|²/m is 3.57 eV, as a mean over polarisations (3.4 across c and 3.8 along c). That is summed over the 2 transitions within about 0.03 eV of the lowest.", "The polarisations' onsets lie close together: their spread, from where one reaches 1 per μm to where all do, is 0.01 eV.", "Up to 10 eV, the mean ε₂, smoothed by 0.1 eV, has a peak of 9.3 at 5.8 eV.", "The mean index rises by 0.1677 from 656 to 486 nm, for an Abbe number of 8.9, which doesn't count, since with phonons the crystal would absorb some of that light across its indirect gap.", "Sunlight (AM1.5G) offers 7.5 mA/cm² above the band gap of 2.40 eV, of which a film 500 nm thick on a mirror, with no reflection at its front, absorbs 1.8 by direct transitions. With only the radiative loss of a perfect absorber with that gap, a film's efficiency would be 3.4%. With so indirect a gap a real film also absorbs with a phonon's help, as silicon does, and could be far more efficient.", "Spin–orbit coupling, which is left out, narrows the least direct gap by 0.30 eV, and may move the onsets by as much."]}, "run_times": {"this_property": ["HSE06 single point with band energies (6 atoms, 50 k-points, bands at 1 k-point): 8 s on 16 vCPUs (AMD EPYC).", "r²SCAN+rVV10 single point with independent-particle optics, 2 runs (6 atoms, 72 k-points): 25 s (1 k-point for the optics, 32 empty bands) and 3.0 min (56 empty bands, k·p interpolation between the k-points) on 4 vCPUs.", "Together these used 16 vCPU-minutes."]}}